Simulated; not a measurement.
{"property": "adsorption energy beyond DFT", "adsorbate": "Hf(NMe2)4", "adsorbate_name": "tetrakis(dimethylamido)hafnium", "adsorbate_formula": "C8H24HfN4", "surface": "bare monoclinic HfO₂(-111)", "series": ["Adsorption of compounds of Hf on bare monoclinic HfO₂(-111), changing the ligands", "Adsorption of the compounds M(NMe2)4 on bare monoclinic HfO₂(-111), changing the central atom M", "Adsorption of Hf(NMe2)4 on bare oxides, changing the oxide", "Adsorption of Hf(NMe2)4 on bare HfO₂, changing its form and face", "Adsorption of Hf(NMe2)4 on monoclinic HfO₂(-111), changing how the surface is ended"], "definition": "The energy of the slab with one adsorbate, less those of the relaxed clean slab and the free adsorbate, so that a negative one means binding. It has no zero-point, thermal or spin–orbit term.", "slab": "The slab was cut from the bulk crystal, with 3 trilayers, of which the lowest is held. Its back is bare and relaxed. Its cell has 72 O and 36 Hf, and one adsorbate on one side, which is 0.76 per nm².", "structures": "A value beyond DFT is from single points on r²SCAN+rVV10's lattice and structures, and not at its own minimum. The structure with the adsorbate is the lowest found in which it stays whole, from poses that learned potentials proposed. Its Hf is bonded to 2 O of the surface; 2 of its N are each bonded to 1 Hf of the surface.", "methods": {"RPA": "Exact exchange and the RPA's correlation on PBEsol's orbitals, with PAW, cutoffs of 570 eV for the orbitals and 200 eV for the response, and the DFT code's own corrections for that cutoff and for the mesh. It takes the whole slab, without spin, in a cell 24 Å high, with the Γ point, and the free adsorbate in a box. rSE adds renormalised single excitations.", "the functionals": "Plane-wave PAW DFT, with a dipole correction and Gaussian smearing of 0.01 eV, extrapolated to none. r²SCAN+rVV10 relaxed the slabs at a cutoff of 570 eV with the Γ point. rev-vdW-DF2, RPBE-D3, HSE06-D3 and ωB97M-V are self-consistent single points on those structures, at 510 eV (570 for ωB97M-V). D3 is the dftd3 library's, with zero damping for RPBE and Becke–Johnson damping for HSE06. The free adsorbate is in a box, at Γ, relaxed from a conformer that the learned potential OrbMol chose. The DFT code's cutoffs are the middle of a smooth edge, and its single points have its search for lower electronic states. The slab's runs have no spin, and that with the adsorbate was tested for a magnetic state."}, "known_errors": {"beyond DFT": "This sort of face and adsorbate is unchecked against measurements. Against 13 measured energies of small molecules on bare TiO₂, RPA+rSE erred by 0.23 eV (29%) on average, nearly all by binding too strongly, which missed our marks; RPA erred by 0.06 eV (8%) on average, which met our marks; r²SCAN+rVV10 erred by 0.14 eV (18%) in the same cases. rSE can overshoot in bonds to a metal with an empty d shell. In 76 adsorptions on covalent faces, mostly weak ones (with a median of 0.4 eV), correcting a cluster to CCSD(T) moved RPA+rSE by 0.03 eV (6%) on average, and the RPA alone lay 0.09 eV (17%) from the result. In tests of convergence alone, a finer mesh or a higher response cutoff moved the RPA by 0.01 eV (1%) on average.", "the functionals": "Against 25 measured energies of small molecules on bare MgO, TiO₂ and ZnO, r²SCAN+rVV10 passed our check. It missed them by 0.12 eV on average (20% of their mean), always binding too strongly, and changes between like cases by 0.08 eV (23%). The other methods' errors in the energies were 9% in rev-vdW-DF2, 17% in RPBE-D3, 24% in HSE06-D3 and 19% in ωB97M-V. None of those adsorbates had Hf, so this case counts as unchecked. In 76 adsorptions of molecules on silicon and, less often, its oxide and nitride, mostly weak ones, the mean differences from our values corrected to CCSD(T) were 8% (0.05 eV) for r²SCAN+rVV10, 10% for rev-vdW-DF2, 12% for ωB97M-V, 15% for RPBE-D3 and 17% for HSE06-D3. In 70 random cases, two searches that were at least as thorough as this one differed by over 0.05 eV in five (by up to 1.2 eV, or about 50%), and in a sixth only one of them found a minimum with the molecule whole. So a lower structure is missed in a few per cent or more. In 25 cases, 1.3 to 2 times the area moved the energy by 0.02 eV on average (1%), and 0.19 at most. In 27 cases on nine crystalline faces, a slab half as thick again moved it by 0.01 eV on average (1%) and 0.08 at most, but on rutile TiO₂(110) the thickness moved it by up to 0.3 eV (12%)."}, "adsorption_energy_eV": {"RPA+rSE": -4.06, "RPA": -3.56, "r²SCAN+rVV10": -3.91, "rev-vdW-DF2": -3.16, "RPBE-D3": -3.05, "HSE06-D3": -4.05, "ωB97M-V": -4.24}, "agreement": "All the methods agree on the sign.", "parts_of_RPA+rSE_eV": {"without_correlation": -0.32, "RPA_correlation": -3.24, "single_excitations": -0.5}, "structure": {"about": "In Å, from the slab's nearest atom, with z along the outward normal.", "cell_ang": [[11.87, 0.0, 0.0], [-4.945, 11.033, 0.0], [0.0, 0.0, 33.0]], "adsorbate": ["Hf -1.34 -0.75 1.54", "C 0.30 -3.29 1.16", "N -1.11 -2.95 1.01", "C -1.83 -3.88 1.90", "H 0.60 -3.34 2.21", "H 0.52 -4.31 0.76", "H 0.96 -2.54 0.70", "H -2.90 -3.76 1.82", "H -1.53 -3.74 2.94", "H -1.58 -4.92 1.63", "C 1.43 -0.15 2.84", "N 0.11 -0.73 2.99", "C 0.02 -1.45 4.24", "H 2.21 -0.92 2.92", "H 1.54 0.34 1.87", "H 1.63 0.59 3.63", "H -0.94 -1.95 4.34", "H 0.14 -0.77 5.11", "H 0.81 -2.21 4.32", "C -0.97 2.32 1.97", "N -1.89 1.39 1.31", "C -3.26 1.76 1.69", "H 0.06 2.09 1.72", "H -1.08 2.27 3.06", "H -1.18 3.36 1.67", "H -3.99 1.13 1.17", "H -3.43 1.60 2.76", "H -3.49 2.80 1.45", "C -4.31 -1.64 2.15", "N -3.06 -1.12 2.64", "C -3.22 -0.67 4.00", "H -5.09 -0.86 2.10", "H -4.22 -2.08 1.15", "H -4.71 -2.44 2.79", "H -2.34 -0.12 4.35", "H -4.09 0.00 4.11", "H -3.39 -1.51 4.70"], "nearest_atoms_of_the_slab": ["O 0.00 0.00 0.00", "Hf -1.49 1.26 -0.93", "Hf -2.00 -2.89 -1.14", "O -2.56 3.12 -0.68", "O -2.62 -0.77 -0.44", "Hf 1.10 -4.03 -1.57", "O -0.82 -4.64 -1.24", "O -0.04 -2.26 -1.50", "O -3.25 -4.45 -0.54", "O -6.16 -3.45 -0.08", "O -0.11 2.78 -0.96", "O -5.49 3.94 -0.10", "O 3.01 -4.44 -0.67", "O -5.61 1.42 -1.21", "Hf 1.17 -0.61 -1.58", "O 3.02 -0.68 -0.53", "Hf -2.09 -6.27 -1.01", "Hf -4.49 -0.37 -1.46", "O -4.02 -2.35 -1.95", "Hf -4.45 3.10 -1.55", "Hf -1.35 4.61 -1.29", "O 2.35 -2.46 -2.24", "O -6.40 -0.89 -0.98", "O -3.25 1.18 -2.17", "O 1.53 -6.00 -2.08", "Hf -5.07 -4.27 -1.52", "Hf 4.20 -2.57 -0.99", "O 0.67 5.10 -1.25"]}, "run_times": ["the RPA on PBEsol's orbitals, in the DFT code (145 atoms): 80 s on one H200.", "the RPA on PBEsol's orbitals, in the DFT code (108 atoms): 78 s on one H100.", "the RPA on PBEsol's orbitals, for the free adsorbate, in the DFT code (37 atoms): 140 s on one H200."]}